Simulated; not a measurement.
{"what": "Modifying a surface, as before an etch: added I, on bare Rh(100)", "coverage": "1 I atom in the cell, which is 0.9 per nm², or 1/16 for each (1×1) cell of the unreconstructed face", "series": "The coverage changes, through 1, 4, 8, 12 and 16 in the cell.", "method": "Plane-wave PAW DFT in our DFT code, with a smooth cutoff centred on 570 eV, a Γ-centred 3×3 mesh, a dipole correction, and Gaussian smearing of 0.2 eV, extrapolated to zero. Slabs and gases were relaxed in r²SCAN+rVV10. RPBE and rev-vdW-DF2 are single points on the r²SCAN+rVV10 structures and lattice, and of those only rev-vdW-DF2 has dispersion. The cell keeps the untreated lattice, so a modified layer can be strained. Energies have no zero-point, thermal or spin–orbit terms, and none is a barrier. Each slab's energy had a search for lower electronic states, spin-polarised ones included. Each gas is the lowest of a few shapes, in each functional's own lowest spin, which needn't be the measured ground state.", "starting_surface": "Rh₈₀, over 114.8 Å². The slab was cut from the bulk crystal, with 5 atomic layers. The lowest 2 are held at the bulk's places.", "search": "Basin hopping with short anneals, on the learned potentials PET-MAD-XS and PET-MAD-S (1.6), which have no spin, tried 6,980 structures, with the added atoms on the surface, in its bonds and beneath it. The lowest structures with other added elements were also tried here, first on a learned potential. The surface's own atoms could move, but none was added or lost. A structure didn't count if a molecule had come off, if two like added atoms had bonded, if one lay among the held atoms, or if it stood over 6 Å above the starting top. DFT calculated 2 of them and relaxed 2, with PET-MAD-S choosing the optimiser's steps. DFT ranked them without spin, apart from the few that had a search for lower states. The lowest in this cell needn't be the real surface's form, nor one that it can reach.", "known_errors": "This kind's check against measurements passed for structures, and missed for energies and levels. In r²SCAN+rVV10, 25 bond lengths of adatoms on metals, Si and Ge were off by a mean 1.3% (0.03 Å), and the commonest site was right in all 30 layers, though for I on Ni(100) the lowest structure was a rebuilt one, and not the measured overlayer. It overbound H, O, Cl and I on metals by a mean 12% of the bond to the free atom (0.41 eV in 14 cases, against a mark of 8%), and by 28% in the four with a halogen. On those 14, rev-vdW-DF2 erred by 12% and RPBE by 5%. They take the lowest calculated coverage, which can be below the measured one. In r²SCAN+rVV10, eight changes of a work function, ionisation energy or electron affinity were off by a mean 38% (0.51 eV, against a mark of 25%), and 11 of 12 measured signs were right. The largest error was 87% (2.6 eV), for O on diamond, where the search found a rebuilt layer that the real surface needn't have. Against nine measured enthalpies of reactions among main-group gases, the bare electronic energies were off by a mean 2% (0.16 eV) in r²SCAN+rVV10, 8% in RPBE, 5% in rev-vdW-DF2 and 2% in HSE06. Against four of tungsten's fluorides, which also lack spin–orbit coupling, r²SCAN+rVV10 overbound by a mean 7% (0.9 eV). Removal energies haven't been checked against measurements, and aren't etch rates. They can jump by several eV between coverages, with how well the hole heals. Of about 1,600 whose remaining atoms another calculation also reached, a fifth were over 10% lower with the rest in its lowest known form. RPBE's removal energies can be far below the others'. In one test each on Si, TiN and HfO₂, relaxing the slabs in RPBE at its own volume raised them by 1, 5 and 19% (up to 0.65 eV), which closed under a fifth of that difference. A second search, twice as hard and from another seed, ended over 0.05 eV a cell above or below the first in 3 of 78 plain overlayers, and in 33 of 76 rebuilt layers. Those 33 differed by a median 3% of the mean reaction energy (0.04 eV), and four by over 10%. On the same structures and one k-point, VASP differed from our DFT code by a mean 0.7% in both 173 reaction energies (0.01 eV) and 100 removal energies (0.03 eV).", "doubts": ["Some of these results are doubtful; see the notes after them."], "lowest_structure_in_r²SCAN+rVV10": "The added atoms lie on the surface, and break none of its back bonds.", "reaction_energies_eV (negative is downhill)": [{"reaction": "1/2 I₂(g) → I(surface)", "mean_from_the_starting_surface": {"r²SCAN+rVV10": -3.06, "RPBE": -2.02, "rev-vdW-DF2": -2.71}, "methods_on_its_sign": "they agree"}, {"reaction": "I(g) → I(surface)", "mean_from_the_starting_surface": {"r²SCAN+rVV10": -4.11, "RPBE": -3.02, "rev-vdW-DF2": -3.82}, "methods_on_its_sign": "they agree"}, {"reaction": "HI(g) → I(surface) + 1/2 H₂(g)", "mean_from_the_starting_surface": {"r²SCAN+rVV10": -3.02, "RPBE": -1.98, "rev-vdW-DF2": -2.7}, "methods_on_its_sign": "they agree"}], "taking_off_an_atom": {"about": "The energy to take one atom of the surface into the gas, alone or with ligands from within 5 Å. PET-MAD-S ranked up to 12 unlike atoms that have enough within that reach, mostly with only their own and the nearest others, and DFT relaxed what the easiest of those left behind. That had no further search, so each value is an upper bound on its reaction's energy in this cell. A lone atom was taken from a modified site. Bonds and moves are net changes, since a like atom can drop into the hole. Only these products were tried.", "from_this_surface": [{"leaves_as": "Rh(g)", "its_unpaired_electrons_in_r²SCAN+rVV10": 3, "energy_eV": {"r²SCAN+rVV10": 6.52, "RPBE": 5.48, "rev-vdW-DF2": 6.81}, "methods_on_the_sign": "they agree", "bonds_cut": {"Rh–Rh": 8, "Rh–I": 1}, "atoms_tried": 1, "largest_move_of_the_rest_Å": 0.09, "doubts": ["Some of these results are doubtful; see the notes after them."], "notes_on_the_results": {"doubts": ["In r²SCAN+rVV10 the program warned of: unconfirmed nonmagnetic state."]}}], "from_the_starting_surface": [{"leaves_as": "Rh(g)", "its_unpaired_electrons_in_r²SCAN+rVV10": 3, "energy_eV": {"r²SCAN+rVV10": 6.48, "RPBE": 5.55, "rev-vdW-DF2": 6.83}, "methods_on_the_sign": "they agree", "bonds_cut": {"Rh–Rh": 8}, "atoms_tried": 1, "largest_move_of_the_rest_Å": 0.04, "doubts": ["Some of these results are doubtful; see the notes after them."], "notes_on_the_results": {"doubts": ["In r²SCAN+rVV10 the program warned of: unconfirmed nonmagnetic state."]}}]}, "the_modified_layer": {"about": "All in r²SCAN+rVV10, as means over each group. For the surface's own atoms, two numbers are the values before and after the modification. Bonds are judged by distance. A back bond joins two of the starting surface's atoms, other than H and terminal groups, and counts as broken once it's 25% longer or another atom has gone into it. ICOHP (more negative for a stronger covalent bond, and not a bond energy) and the bond order ICOBI come from our DFT code's own, still provisional projection, and compare only between bonds of the same elements. Bader's charges are left out where their basins are in doubt. Löwdin's depend on the projection, and show only trends.", "added_atoms": [{"atoms": "1 I, bonded to 4 Rh", "height_over_those_Å": 1.85, "Bader_charge_e": -0.05, "Löwdin_charge_e": 0.15, "I–Rh": {"length_Å": 2.693, "ICOHP_eV": -1.7, "ICOBI": 0.28}}], "lowest_and_highest_added_atom_over_the_starting_top_Å": [1.88, 1.88], "mean_distance_to_the_nearest_like_added_atom_Å": {"I": 10.71}, "the_surface's_atoms": [{"atoms": "4 Rh, bonded to 1 I of the added atoms", "rise_Å": 0.03, "Bader_charge_e": [-0.04, -0.02], "change_of_Löwdin_charge_e": 0.01, "back_bonds_an_atom": {"before": 8.0, "kept": 8.0}, "kept_back_bonds": {"to": "Rh", "length_Å": [2.65, 2.677], "ICOHP_eV": [-1.33, -1.24], "ICOBI": [0.267, 0.243]}}], "broken_back_bonds_in_the_cell": 0}, "levels_eV": {"work_function_before_and_after": {"r²SCAN+rVV10": [5.2, 4.93], "RPBE": [4.92, 4.65], "rev-vdW-DF2": [5.38, 5.06]}, "its_change": {"r²SCAN+rVV10": -0.27, "RPBE": -0.27, "rev-vdW-DF2": -0.31}}, "other_structures": {"others_that_r²SCAN+rVV10_relaxed_to_within_0.01_to_0.2_eV_a_cell": 0, "some_with_other_sites_or_bonds (which needn't be the next lowest)": [{"r²SCAN+rVV10_energy_above_this_one_eV_a_cell": 0.5, "added_atoms": "1 I bonded to 4 Rh. Broken bonds of the surface's own: 8. New ones: 4."}]}, "structure": {"about": "Relaxed in r²SCAN+rVV10, in Cartesian Å, and without its 32 deepest atoms.", "cell": [[10.714, 0.0, 0.0], [0.0, 10.714, 0.0], [0.0, 0.0, 27.0]], "added": ["I 5.36 8.04 11.39"], "others": ["Rh 6.74 6.65 9.54", "Rh 6.74 9.42 9.54", "Rh 3.97 9.42 9.54", "Rh 3.97 6.65 9.54", "Rh 9.38 1.34 9.51", "Rh 9.38 4.01 9.51", "Rh 1.34 1.34 9.51", "Rh 1.34 4.01 9.51", "Rh 1.32 6.69 9.50", "Rh 1.32 9.38 9.50", "Rh 4.01 1.36 9.50", "Rh 6.70 1.36 9.50", "Rh 9.40 6.69 9.50", "Rh 9.40 9.38 9.50", "Rh 4.01 4.00 9.50", "Rh 6.70 4.00 9.50", "Rh 5.36 8.04 7.71", "Rh 8.03 10.71 7.70", "Rh 8.03 5.36 7.70", "Rh 2.68 10.71 7.70", "Rh 2.68 5.36 7.70", "Rh 8.04 8.04 7.70", "Rh 5.36 0.00 7.70", "Rh 5.36 5.36 7.70", "Rh 2.68 8.04 7.70", "Rh 0.00 2.68 7.69", "Rh 0.00 5.35 7.69", "Rh 8.04 2.68 7.69", "Rh 0.00 0.00 7.69", "Rh 2.67 2.68 7.69", "Rh 5.36 2.68 7.69", "Rh 0.00 8.04 7.69", "Rh 4.02 6.70 5.79", "Rh 6.69 6.70 5.79", "Rh 6.69 9.37 5.79", "Rh 4.02 9.37 5.79", "Rh 6.70 1.34 5.79", "Rh 9.37 6.70 5.79", "Rh 4.02 1.34 5.79", "Rh 6.70 4.02 5.79", "Rh 9.37 9.38 5.79", "Rh 1.34 6.70 5.79", "Rh 1.34 9.38 5.79", "Rh 4.02 4.02 5.79", "Rh 1.33 4.01 5.78", "Rh 9.38 4.01 5.78", "Rh 9.38 1.35 5.78", "Rh 1.33 1.35 5.78"]}, "notes_on_the_results": {"doubts": ["In r²SCAN+rVV10 the program warned of: unconfirmed nonmagnetic state.", "Of the starting surface: In r²SCAN+rVV10 the program warned of: unconfirmed nonmagnetic state."]}, "run_times": ["r²SCAN+rVV10 relaxation of the starting surface in our DFT code, with other functionals' single points (80 atoms): 3,024 s on 16 vCPUs (AMD EPYC).", "r²SCAN+rVV10 relaxations of a gas in our DFT code, with other functionals' single points, 5 runs (1 to 2 atoms): 29 to 745 s each on 8 vCPUs (AMD EPYC).", "relaxations with the treatment undone, on the learned potential PET-MAD-S (1.6): 36 s on 32 vCPUs (AMD EPYC 9755).", "r²SCAN+rVV10 relaxations of the surfaces that products leave behind, in our DFT code, with other functionals' single points, 2 runs (79 to 80 atoms): 1,570 to 2,175 s each on 32 vCPUs (AMD EPYC).", "basin hopping on the learned potentials PET-MAD-XS and PET-MAD-S (1.6), 2 runs (81 atoms): 494 to 1,099 s each on 16 vCPUs (AMD EPYC).", "r²SCAN+rVV10 relaxations of a coverage's candidates in our DFT code, with other functionals' single points (81 atoms): 8,235 s on 32 vCPUs (Intel Xeon).", "relaxations with a learned potential, and not DFT, 2 runs (81 atoms): 1 s each on one shared H100."]}